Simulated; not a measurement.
{"formula": "ZnCrF6", "space_group": "R-3", "property": "surface energy and band edges", "of": {"face": "(1 0 -1 1)", "termination": "half a plane of Zn, with F at 0.57 Å beneath it as cut"}, "method": {"name": "r²SCAN+U (U = 1 eV on Cr) on a slab", "program": "dft"}, "notes": ["The cut leaves half of one plane on each side, and a face that ends in a whole plane can have very different values.", "The cut breaks 12.9 Zn–F (2.02 Å) bonds per nm², for the two new faces together.", "In the slab, the orbitals that have a U started from the crystal's own filling. The free atoms were slightly shaken. The outer ions' other fillings weren't searched, and one may lie lower.", "The slab is bare and stoichiometric. A learned potential (PET-OMat) chose its cut and starting positions, from which r²SCAN+U relaxed it.", "The remaining notes are on the crystal's structure and ground state.", "In our tests on five chlorides and bromides, the gap in r²SCAN with a U was up to 1.5 eV too narrow. We have tested no fluoride, whose gap may be several eV too narrow.", "r²SCAN+U can choose the wrong magnetic order, or give one to a crystal that really has none."], "caution": "Some of these results are doubtful; see the notes after them.", "structure": {"cell": {"a": 4.98, "c": 13.337}, "sites": [["Zn", "3a", 0, 0, 0], ["Cr", "3b", 0, 0, 0.5], ["F", "18f", 0.0198, 0.3843, 0.2462]], "relaxed_in": "r²SCAN+U (U = 1 eV on Cr)", "starting_structure": "a calculated one from the Materials Project", "slab": {"atoms": 48, "thickness_A": 12.3, "surface_cell": {"a": 5.29, "b": 8.81, "gamma": 94.0}}}, "values": {"surface_energy_J_per_m2": null, "ionisation_energy_eV": null, "electron_affinity_eV": null}, "ground_state": {"method": "r²SCAN+U", "program": "dft", "energy_above_hull_meV_per_atom": 0, "magnetic_order": "ferromagnetic"}, "notes_on_the_results": {"notes": ["The slab, or the cell that it's set against, may not have kept the crystal's state of spins and orbitals. So its figures are unreliable, and none is given as a value."], "on_the_method": {"known_error": "None applies, since it gives no value."}}, "run_times": {"this_property": ["The learned potential PET-OMat, first guess at the structure, which DFT may not use (8 atoms): 8 s on 4 vCPUs (Intel Xeon).", "The learned potential PET-OMat, screening and relaxations of candidate slabs, 3 runs (at most 96 atoms): from 89 s (1 face) to 8.8 min (14 faces) on 16 vCPUs (AMD EPYC), summing to 12 min.", "r²SCAN+U relaxation in a fixed cell, 10 runs (spin-polarised): from 18 s (8 atoms, 140 k-points, 5 steps) to 5.9 min (80 atoms, 15 k-points, cell with vacuum, 6 steps) on 16 vCPUs (AMD EPYC), summing to 17 min.", "r²SCAN+U single point, 2 runs (8 atoms, spin-polarised): 17 s (140 k-points) and 35 s (360 k-points) on 4 vCPUs (AMD EPYC).", "r²SCAN+U single point, 11 runs (spin-polarised): from 9 s (16 atoms, 90 k-points) to 3.0 min (80 atoms, 24 k-points, cell with vacuum) on 16 vCPUs (AMD EPYC), summing to 9.2 min.", "r²SCAN+U single point with band energies, 2 runs (spin-polarised, cell with vacuum): 1.8 min (40 atoms, 36 k-points, bands at 38 k-points) and 5.0 min (80 atoms, 24 k-points, bands at 29 k-points) on 16 vCPUs (AMD EPYC).", "r²SCAN+U single point with band energies (8 atoms, 81 k-points, bands at 1 k-point, spin-polarised): 7 s on 4 vCPUs (AMD EPYC).", "HSE06 single point with band energies (8 atoms, 81 k-points, bands at 1 k-point, spin-polarised): 14 s on 16 vCPUs (AMD EPYC).", "HSE06 single point, 2 runs (spin-polarised, cell with vacuum): 70 min (24 atoms, 16 k-points) and 83 min (48 atoms, 8 k-points) on 16 vCPUs (AMD EPYC).", "Together these used 53 vCPU-hours.", "These runs were for 3 cuts of its faces together."]}}